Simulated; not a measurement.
{"material": "amorphous Si₁₀As₅Te₅₀S₃₅", "nominal_atomic_percent": {"As": 5.0, "S": 35.0, "Si": 10.0, "Te": 50.0}, "how_its_cells_were_made": "A learned potential (a NEP) cooled 6 melts of about 100 atoms (starting temperature 1200 K) at 0.7 K/ps, under 0.3 GPa, and another, PET-MAD, annealed them. VASP, in r²SCAN+rVV10 without spin, then relaxed each glass's atoms and volume at 0 K. The melts were cooled under a load, which was chosen to bring six trial glasses near their measured densities. So fast a quench leaves more disorder than a real glass has, and the composition may really crystallise or unmix.", "caution": "Some of these results are doubtful; see the notes after them.", "cell": "Number 4 of 6. One cell's values scatter about the glass's.", "atoms_in_the_cell": {"As": 6, "S": 35, "Si": 10, "Te": 50}, "structure": {"method": "A learned potential's quench, last relaxed in r²SCAN+rVV10 by our DFT code.", "cubic_cell_side_angstrom": 14.738, "positions_angstrom": {"As": [[10.99, 2.17, 12.17], [3.57, 1.21, 9.48], [1.5, 4.72, 4.92], [9.77, 3.78, 2.28], [12.17, 9.61, 5.34], [9.73, 1.16, 7.92]], "S": [[1.4, 1.39, 11.08], [4.92, 11.16, 5.3], [11.55, 3.46, 0.87], [14.35, 10.04, 5.92], [2.01, 5.66, 0.95], [11.62, 9.49, 7.56], [12.53, 4.68, 8.23], [14.59, 6.13, 5.82], [11.56, 1.39, 6.57], [10.1, 0.46, 3.31], [9.19, 8.96, 5.03], [12.18, 6.86, 14.09], [6.85, 2.64, 14.51], [14.4, 3.64, 0.0], [7.86, 14.38, 10.52], [11.33, 7.23, 10.68], [9.86, 13.64, 7.76], [10.82, 3.68, 4.3], [8.35, 1.71, 6.11], [9.49, 0.82, 13.22], [9.51, 5.1, 12.85], [0.49, 3.43, 3.33], [4.44, 2.82, 10.88], [12.97, 4.6, 11.65], [6.58, 12.36, 8.34], [1.41, 4.27, 8.41], [1.77, 4.83, 12.11], [9.99, 6.05, 1.95], [11.74, 1.02, 10.37], [9.52, 11.13, 9.91], [2.89, 2.52, 14.07], [13.43, 6.19, 2.34], [5.65, 1.1, 8.15], [4.25, 14.01, 10.51], [14.52, 7.02, 9.31]], "Si": [[10.17, 1.74, 4.98], [0.19, 4.79, 1.72], [6.04, 14.19, 9.34], [2.59, 2.8, 11.93], [11.42, 5.89, 12.35], [11.84, 5.57, 1.03], [8.5, 12.83, 9.2], [14.49, 5.47, 7.82], [1.64, 4.23, 14.13], [12.83, 5.9, 9.95]], "Te": [[2.22, 7.96, 3.61], [12.23, 13.55, 11.4], [0.76, 14.12, 8.42], [5.93, 9.35, 14.17], [7.0, 13.52, 0.53], [4.73, 3.48, 5.05], [14.11, 13.27, 4.6], [0.37, 13.18, 13.48], [1.34, 8.49, 12.69], [6.51, 6.27, 10.53], [1.15, 2.68, 6.6], [4.43, 9.89, 10.19], [13.36, 10.49, 0.51], [4.54, 1.8, 2.89], [2.17, 14.48, 4.59], [13.43, 12.35, 8.7], [6.92, 5.18, 4.44], [10.05, 11.68, 2.44], [2.05, 10.11, 8.83], [3.62, 7.47, 11.28], [0.69, 0.16, 0.93], [9.88, 6.61, 5.24], [3.0, 12.17, 13.7], [9.15, 3.63, 10.96], [6.77, 6.53, 0.35], [13.16, 0.09, 2.53], [7.33, 0.99, 2.89], [0.73, 10.37, 3.8], [12.01, 10.51, 12.8], [6.76, 13.72, 4.69], [3.1, 7.84, 6.19], [2.4, 12.58, 6.85], [6.13, 12.03, 12.99], [5.63, 8.95, 6.0], [5.43, 4.09, 1.1], [11.25, 14.17, 14.07], [8.57, 8.88, 13.14], [9.26, 5.88, 7.76], [0.05, 10.78, 10.73], [7.87, 8.83, 10.41], [9.24, 9.96, 7.32], [5.77, 0.68, 13.6], [2.92, 13.24, 2.11], [5.61, 11.88, 2.92], [6.45, 5.91, 7.71], [9.56, 11.61, 13.57], [11.26, 9.33, 1.85], [2.66, 9.62, 0.1], [6.18, 7.4, 2.94], [11.28, 12.17, 4.9]]}}, "density": {"method": "The volume that VASP's r²SCAN+rVV10 gave after the learned potential's quench.", "known_error": "It was about 4% under the measured density in 32 chalcogenide glasses and films.", "g_per_cm3": 4.27}, "thermal_conductivity": {"method": "Calculated by the harmonic theory of Allen and Feldman, in r²SCAN+rVV10 without spin, by our plane-wave PAW DFT code. That relaxed the cell's atoms again at its volume, to 0.003 eV/Å, and found its force constants by perturbation theory, at 300 eV and Γ. They were interpolated to 4×4×4 wavevectors. The long-ranged forces of the Born charges are left out in this cell, and the levels there are smeared by 0.05 eV. A mode's diffusivity sums its couplings to the others by the heat flux, and we gave that sum's delta function a Gaussian's standard deviation of 0.4 meV, which is four spacings of the lower half of the modes. The modes have Bose–Einstein statistics, and the structure is frozen at every temperature. Anharmonicity, the long free paths of sound waves, any electrons' heat and a film's interfaces are left out.", "known_error": "It usually reads low, and it failed its check on changes. For about 35 chalcogenide glasses and films at room temperature, it gave a median of about 0.75 of the measured value, and 0.6 to 1.15 for eight in ten. Most bulk selenides read about 0.7, as did Ge₂Sb₂Te₅, the best-measured film, while one laboratory's films and two Te-rich glasses mostly read high. It followed the changes among bulk Ge–Ga–Se glasses, but among like tellurides it did worse than assuming none. Other temperatures are unchecked, and many such glasses soften or crystallise below 600 K.", "at_300_k_w_per_m_k": 0.144, "along_x_y_and_z_at_300_k_w_per_m_k": [0.143, 0.121, 0.168], "by_temperature_w_per_m_k": {"100 K": 0.131, "150 K": 0.138, "200 K": 0.142, "250 K": 0.143, "300 K": 0.144, "400 K": 0.145, "500 K": 0.146, "600 K": 0.146}, "notes_on_the_results": {"cautions": ["Its response to a field was very uneven, or off by over 10% by the program's estimate, so it was run again without the field."]}}, "notes_on_the_results": {"caution": ["Some or all of this glass's cells have partly unmixed, into domains about as wide as a cell. So the values can depend on the cell's size, and needn't be a uniform glass's. "]}, "run_times": ["r²SCAN+rVV10 relaxation, perturbation theory with a field and Allen–Feldman sums in our DFT code (101 atoms): 893 s on 16 vCPUs (AMD EPYC).", "r²SCAN+rVV10 relaxation, perturbation theory and Allen–Feldman sums in our DFT code (101 atoms): 803 s on 16 vCPUs (AMD EPYC)."]}